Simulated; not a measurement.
{"formula": "V2O5", "space_group": "Pmmn", "property": "point defect", "of": {"defect": "Mo on V's site"}, "method": {"name": "r²SCAN+rVV10 supercell at one k-point, searched from several starting structures in PBEsol, relaxed in VASP, given its energies by single points in our DFT code, corrected for its size, and set against HSE06's band edges", "program": "VASP 6.6.1 for the supercells' structures, with our DFT code for their energies, our DFT code for the band edges and the permittivity, and pydefect 0.10.1 for the correction", "known_error": "Twenty donors' levels were 0.15 eV from measured ones on average, but the seven deeper than 0.1 eV were 0.4 off and the worst 1.4; formation energies were 0.5 eV off for Schottky and Frenkel pairs, nearly all in halides, and a like calculation of neutral oxygen vacancies was 0.8 eV off. All those tests but the oxygen vacancies' had VASP's energies for the supercells, and not our DFT code's. The cells weren't relaxed again in our DFT code, which would usually change the energies only slightly. A capture's relaxation and emission peak are more sensitive to that."}, "notes": ["Charges from +1 to −1 were calculated, in a supercell of 112 atoms whose images lie 11.0 Å apart. There, at one mean-value k-point, away from Γ, VASP relaxed eight defect structures with PBEsol, and then, with r²SCAN+rVV10, the best at each charge that the defect held. A relaxation stops, often at its first step in the second functional, once it is predicted to gain under 4 meV more in the first or 8 meV in the second, and that gain is counted. One that runs out of steps may have up to 50 meV left. The size correction (after Kumagai and Oba) uses a static permittivity of 5 to 27 by axis.", "Only the nearest neighbours are listed, so longer bonds may be left out. In such a compound of V, HSE06's gap may be too wide as well as too narrow, and the levels' depths err with it. The edges' error also passes into the formation energies of charged states, and of those with a shallow or localised carrier.", "The remaining notes are on the crystal's structure and ground state.", "A real form can lie above another if it is made at high pressure or temperature. DFT can also misrank two forms, as r²SCAN puts rutile above anatase, and hcp Co above bcc.", "In our tests on thirteen oxides of pentavalent V, the gap in r²SCAN was from 13% narrower than the measured one to 30% wider, and more often wider."], "caution": "Some of these results are doubtful; see the notes after them.", "values": {"host_band_gap_eV": 3.26, "stable_charges": [1, 0], "further_charges_may_be_stable": true, "transition_levels": [{"charges": "+1/0", "above_valence_band_eV": 2.72, "below_conduction_band_eV": 0.54, "kind": "electron localised at the defect"}], "formation_energy_with_fermi_level_at_valence_band_top_eV": {"+1": -2.25, "0": 0.47}, "formation_energy_with_fermi_level_in_mid_gap_eV": -0.62, "growth_for_these_energies": {"favours_the_defect": "most", "chemical_potentials_from_elements_at_0_K_eV": {"Mo": -5.07, "V": -5.98}, "in_equilibrium_with": ["solid V₃O₇ from the Materials Project", "solid MoO₃ from the Materials Project"]}, "unpaired_electrons": {"+1": 0, "0": 1}, "capture_of_a_carrier": {"charge_before": 0, "captures": "hole", "zero_phonon_line_eV": 2.72, "relaxation_energy_eV": 0.48, "mean_phonon_energy_meV": 89, "huang_rhys_factor": 5.5, "classical_barrier_to_nonradiative_capture_eV": 2.58, "emission_peak_if_radiative_eV": 2.23, "emission_width_at_300_K_eV": 0.5}}, "structure": {"origin_choice": 2, "cell": {"a": 3.535, "b": 11.564, "c": 4.222}, "sites": [["V", "4e", 0.25, 0.1018, 0.1118], ["O", "2a", 0.25, 0.25, 1.0064], ["O", "4e", 0.25, 0.1032, 0.4852], ["O", "4e", 0.25, 0.5687, 0.9962]], "relaxed_in": "r²SCAN+rVV10", "starting_structure": "a measured one from the Crystallography Open Database"}, "ground_state": {"method": "r²SCAN+rVV10", "program": "our DFT code", "energy_above_hull_meV_per_atom": 13, "magnetic_order": "none"}, "notes_on_the_results": {"notes": ["Aligned by the mean electrostatic potential, HSE06's valence-band top lies 0.66 eV below r²SCAN+rVV10's, and its conduction-band bottom 0.59 eV above r²SCAN+rVV10's, whose gap is 2.01 eV with the supercell's settings. Unless it is said below, a deep level stays put while those edges move, so its depth changes by that edge's shift.", "The formation energies and levels are from single points in our DFT code with r²SCAN+rVV10, at the same k-point, on the structures that VASP relaxed: the perfect cell's and the defect's at charges of +1 and 0, and also as the trapped electron distorts it. The elements' energies are our DFT code's too, as the chemical potentials are. The structures, the spins, the orbitals that decide which states count and the relaxation that follows a capture are VASP's. So are r²SCAN's own gap and band edges above, and the energy by which the perfect crystal traps a carrier, which therefore compares only roughly with the energies here.", "At the level (+1/0) the electron is localised on a single V (one with 6 O neighbours). Its energy is taken from the orbital that it fills, in the distorted cell with that orbital empty, since r²SCAN would spread it out, and moves with the conduction-band bottom from r²SCAN to HSE06. It isn't known whether the defect can turn negative, since no starting structure put a second electron into the first one's distortion.", "At a charge of +1, it has 4 O at 1.67 to 1.89 Å, where V had 4 O at 1.58 to 1.87 Å. At a charge of 0 the defect has the localised electron. 65% of its orbital is on one V, with 12% on one Mo nearby. The V's 6 bonds to O, of 1.59 to 2.64 Å, lengthen by between 0.01 and 0.10 Å.", "At a charge of 0 the defect can capture a hole from the valence-band top, which frees 2.72 eV. The atoms then move, by 1.6 amu^½ Å in mass-weighted distance, and give 0.48 eV to phonons, so the emission peaks at 2.23 eV. Of that relaxation, 0.21 eV is the correction for the cell's size, mostly for the ions' polarisation beyond it. The motion and its forces are only those within the cell. By the forces that set off that motion, the phonons' mean energy is 89 meV, and so the Huang–Rhys factor is 5.5. That makes the band 0.49 eV wide at half its height in the cold, and 0.50 eV at 300 K. The two states' parabolas cross 2.6 eV up, which is the classical barrier to capture without light. Any error in HSE06's gap passes into these energies. Stiff modes rule the phonons' mean energy, so the Huang–Rhys factor is a lower bound. The hole is taken from its band's edge, though by this method it first traps itself in this crystal, by 0.38 eV, which would lower the zero-phonon line by as much. In our tests in GaN, this method's emission peaks were 0.15 to 0.9 eV too low.", "Where Mo has a partly filled d or f shell, its levels are less sure, since r²SCAN misplaces such a shell. At a charge of −1 the extra electrons spread widely from each of the search's usual starting structures that settled in PBEsol, whose conduction band lies too low. So four distorted starting structures were relaxed again at a k-point where that band lies 0.09 eV higher. None gave a settled structure with those electrons localised in the gap. A DX centre isn't ruled out.", "O₂ is taken as no richer than at 1000 K and 1 bar, and all else is at 0 K. With the Fermi level less than 2.25 eV above the valence-band top its energy is below zero, so it would form until it had pushed the Fermi level back.", "The remaining notes are on the crystal's structure and ground state.", "The crystal lies 13 meV per atom above another structure of this formula, one from our own calculations in space group P4/n."]}, "run_times": {"this_property": ["Our DFT code, r²SCAN single point, 2 runs (14 atoms): 7 s (48 k-points) and 10 s (224 k-points) on 4 vCPUs.", "Our DFT code, r²SCAN single point with band energies (14 atoms, 48 k-points, bands at 97 k-points): 6 s on 16 vCPUs (AMD EPYC).", "Our DFT code, r²SCAN single point with band energies, 3 runs (14 atoms): from 6 s (48 k-points, bands at 8 k-points) to 9 s (48 k-points, bands at 31 k-points) on 4 vCPUs (Intel Xeon), summing to 23 s.", "Our DFT code, HSE06 single point with band energies (14 atoms, 64 k-points, bands at 3 k-points): 33 s on 16 vCPUs (AMD EPYC).", "Our DFT code, r²SCAN DFPT Γ-point phonons, permittivity and Born charges with their ground state (14 atoms, 100 k-points, further k-points of its own for the field's response): 23 s on 16 vCPUs (AMD EPYC).", "pydefect, finite-size charge corrections, 14 runs: 3 to 6 s each on 4 vCPUs (AMD EPYC), summing to 53 s.", "Our DFT code, r²SCAN+rVV10 single point, 4 runs (112 atoms, 1 k-point): from 28 s (charged cell) to 2.6 min (spin-polarised) on 4 vCPUs (Intel Xeon), summing to 6.4 min.", "Our DFT code, r²SCAN+rVV10 single point with band energies, 2 runs (14 atoms, 120 k-points): 19 s (bands at 18 k-points) and 22 s (bands at 4 k-points) on 4 vCPUs (Intel Xeon).", "Its runs, timed or not, include those on the perfect crystal, and any on an element, but not those behind its hull of competing phases."]}}